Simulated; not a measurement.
{"formula": "Zr2PtIn", "space_group": "P4/mmm", "property": "relaxed structure and formation energy", "method": {"name": "r²SCAN", "program": "dft", "known_error": "On alloys and other crystals with few anions or none in our tests, it missed measured formation enthalpies by 0.05 eV per atom and volumes by 1.5% on average. Its competing phases and elements may have used any of our builds. Put on one zero, their energies agreed within 0.13 meV per atom in nine of ten, but about one magnetic run in fifty ended in another state."}, "notes": ["A learned potential took the relaxation's first steps, and DFT finished it. No distortion of lower symmetry was looked for, except any that an order of spins or orbitals brings, so the crystal may be unstable against one.", "The values with spin–orbit coupling rest on a further run, with no atom moved. All the others leave it out.", "The hull is built from a list of measured and predicted phases of these elements, in the same method. Most of those were relaxed by a learned potential and then loosely by DFT, which in a few left the potential's cell as it was.", "In our tests the cohesive energies of 22 transition metals missed by 0.4 eV per atom on average, and a compound carries its elements' errors in proportion.", "The states at the Fermi level are averaged over about 0.1 eV.", "The formation energy is relative to ω-Zr (lower in r²SCAN than its usual form), fcc Pt and tetragonal In.", "Our list of phases has no other structure of this formula, so none was compared."], "values": {"formation_energy_eV_per_atom": -0.705, "energy_above_hull_meV_per_atom": 116, "cohesive_energy_eV_per_atom": 5.57, "band_gap_eV": 0.0, "states_at_fermi_level_per_eV_per_atom": 0.69, "unenhanced_sommerfeld_coefficient_mJ_per_K2_per_mol_of_atoms": 1.63, "density_g_per_cm3": 10.17, "volume_Å3_per_atom": 20.09, "magnetic_order": "none", "formation_energy_with_spin_orbit_eV_per_atom": -0.699, "band_gap_with_spin_orbit_eV": 0.0, "states_at_fermi_level_with_spin_orbit_per_eV_per_atom": 0.7, "dimensions_of_bonding": 3, "is_polar": false, "nearest_neighbours_Å": {"Zr–Pt": 2.89, "In–In": 3.1}, "neighbours": {"Zr": "4 Pt at 2.89 Å, 4 Zr at 3.10 Å and 4 In at 3.17 Å [cuboctahedron]", "Pt": "8 Zr at 2.89 Å and 4 Pt at 3.10 Å [cuboctahedron]", "In": "4 In at 3.10 Å and 8 Zr at 3.17 Å [cuboctahedron]"}, "lowest_mixture_of_other_formulas": [{"formula": "ZrIn", "space_group": "P4/mmm", "share_of_atoms": 0.5, "formation_energy_eV_per_atom": -0.434, "structure_is_from": "the Materials Project"}, {"formula": "ZrPt", "space_group": "Cmcm", "share_of_atoms": 0.5, "formation_energy_eV_per_atom": -1.207, "structure_is_from": "the Materials Project"}], "energy_above_that_mixture_meV_per_atom": 116}, "structure": {"cell": {"a": 3.105, "c": 8.339}, "sites": [["Zr", "2g", 0, 0, 0.2253], ["Pt", "1c", 0.5, 0.5, 0], ["In", "1d", 0.5, 0.5, 0.5]], "relaxed_in": "r²SCAN", "before_relaxation": {"source": "a calculated one from the Alexandria database", "space_group": "P4/mmm", "cell": {"a": 3.161, "c": 8.193}, "sites": [["Zr", "2g", 0, 0, 0.2255], ["Pt", "1c", 0.5, 0.5, 0], ["In", "1d", 0.5, 0.5, 0.5]]}}, "notes_on_the_results": {"notes": ["No lower state came from starting with parallel or opposed spins. The first, coarse run had moments, which died in the relaxation."]}, "run_times": {"relaxation_and_ground_state": ["The learned potential PET-MAD, first guess at the structure, which DFT may not use (4 atoms): 8 s on 4 vCPUs (AMD EPYC).", "r²SCAN single point, 11 runs: from 4 s (4 atoms, 384 k-points, light settings) to 16 s (8 atoms, 256 k-points, spin-polarised, light settings) on 4 vCPUs, summing to 1.8 min.", "r²SCAN relaxation, 2 runs (4 atoms, 432 k-points, spin-polarised, 4 steps): 10 to 24 s each on 4 vCPUs.", "r²SCAN relaxation (4 atoms, 2,560 k-points, 5 steps): 9 s on 16 vCPUs (AMD EPYC).", "r²SCAN single point with band energies (4 atoms, 588 k-points, bands at 256 k-points): 13 s on 4 vCPUs (Intel Xeon).", "r²SCAN single point with density of states (4 atoms, 2,000 k-points): 15 s on 4 vCPUs (Intel Xeon).", "r²SCAN+SOC single point with density of states (4 atoms, 2,000 k-points): 14 s on 16 vCPUs (Intel Xeon).", "Together these used 18 vCPU-minutes."]}}